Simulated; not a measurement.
{"formula": "Cs2RbGaO3", "space_group": "C2/m", "property": "electric field gradients and quadrupole couplings", "method": {"name": "r²SCAN", "program": "dft", "known_error": "In our tests on 74 crystals, 83 quadrupole couplings of various elements lay typically 10% from the measured ones, and within 25% four times in five, though small ones can be far off."}, "notes": ["The gradients are for atoms at rest. Vzz is the tensor's principal value of largest size. A coupling is the size of eQVzz/h, for the isotope's tabulated quadrupole moment Q (Stone, IAEA, INDC(NDS)-0833, 2021). A site's number counts its element's sites in the structure's order.", "The remaining notes are on the crystal's structure and ground state.", "The gap in r²SCAN is typically 20 to 30% too narrow, by our tests."], "values": {"sites": {"Cs1": {"Vzz_1e21_V_per_m2": 3.86, "asymmetry": 0.63, "isotope": "133Cs", "quadrupole_coupling_size_MHz": 0.32, "highest_NQR_line_MHz": 0.066}, "Cs2": {"Vzz_1e21_V_per_m2": -14.9, "asymmetry": 0.77, "isotope": "133Cs", "quadrupole_coupling_size_MHz": 1.24, "highest_NQR_line_MHz": 0.249}, "Rb": {"Vzz_1e21_V_per_m2": -2.64, "asymmetry": 0.0, "isotope": "87Rb", "quadrupole_coupling_size_MHz": 8.52, "highest_NQR_line_MHz": 4.26}, "Ga": {"Vzz_1e21_V_per_m2": 8.49, "asymmetry": 0.19, "Vzz_axis": "at 90° to its shortest bond (to O)", "isotope": "69Ga", "quadrupole_coupling_size_MHz": 35.1, "highest_NQR_line_MHz": 17.6}, "O1": {"Vzz_1e21_V_per_m2": 5.4, "asymmetry": 0.58, "isotope": "17O", "quadrupole_coupling_size_MHz": 3.35, "highest_NQR_line_MHz": 0.949}, "O2": {"Vzz_1e21_V_per_m2": 6.5, "asymmetry": 0.38, "isotope": "17O", "quadrupole_coupling_size_MHz": 4.02, "highest_NQR_line_MHz": 1.18}}}, "structure": {"cell": {"a": 7.41, "b": 11.827, "c": 7.432, "beta": 105.67}, "sites": [["Cs", "4g", 0, 0.2343, 0], ["Cs", "4i", 0.1364, 0, 0.3442], ["Rb", "4h", 0, 0.2862, 0.5], ["Ga", "4i", 0.3543, 0, 0.8368], ["O", "4i", 0.3756, 0, 0.1011], ["O", "8j", 0.2449, 0.1286, 0.7142]], "relaxed_in": "r²SCAN", "starting_structure": "a calculated one, made by putting other elements into a structure from the Materials Project or the Crystallography Open Database and relaxing it with the learned potential PET-OMat"}, "ground_state": {"method": "r²SCAN", "program": "dft", "energy_above_hull_meV_per_atom": 10, "magnetic_order": "none"}, "notes_on_the_results": {"notes": ["By Löwdin's projections, Ga's p orbital along the axis of Vzz holds 0.45 electrons, and the two across it 0.46 each on average. These counts move charge from anions to cations, so they compare only between sites with like neighbours, and to about 0.03 electron. In our tests an imbalance of under 0.2 electron followed the gradient poorly."]}, "run_times": {"this_property": ["r²SCAN single point with electric field gradients (14 atoms, 150 k-points): 11 s on 16 vCPUs (Intel Xeon).", "r²SCAN single point (14 atoms, 150 k-points): 18 s on 16 vCPUs (Intel Xeon).", "Together these used 7.7 vCPU-minutes."]}}